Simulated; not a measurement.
{"formula": "C2H3Cl3", "space_group": "Pnma", "property": "band gap under pressure", "method": {"name": "r²SCAN+rVV10, from cells of slightly less and more volume with the shape and atoms relaxed, at 0 K", "program": "dft", "known_error": "In our tests of r²SCAN on nine mostly stiff crystals without moments, the gap's dE/d ln V was on average 1.0 eV from the measured one and its dE/dP 7 meV per GPa, though a soft crystal's error per GPa can be many times that."}, "notes": ["Its molecules, chains or layers are only weakly bound to one another, so the modulus, and any slope per GPa, is rough.", "The remaining notes are on the crystal's structure and ground state.", "In a crystal of molecules, the gap in r²SCAN+rVV10 was typically 35 to 45% narrower than by G₀W₀ in our tests."], "values": {"gap_slope_with_pressure_meV_per_GPa": -172, "gap_slope_with_log_volume_eV": 1.5, "least_direct_gap_slope_with_log_volume_eV": 1.49, "hydrostatic_bulk_modulus_GPa": 8.7}, "structure": {"cell": {"a": 11.261, "b": 7.701, "c": 5.705}, "sites": [["C", "4c", 0.0479, 0.25, 0.2228], ["C", "4c", 0.4163, 0.25, 0.3198], ["H", "4c", 0.0645, 0.25, 0.4111], ["H", "8d", 0.0871, 0.1344, 0.1446], ["Cl", "4c", 0.3851, 0.25, 0.6277], ["Cl", "8d", 0.1513, 0.5616, 0.6933]], "relaxed_in": "r²SCAN+rVV10", "starting_structure": "a measured one from the Crystallography Open Database"}, "ground_state": {"method": "r²SCAN+rVV10", "program": "dft", "energy_above_hull_meV_per_atom": 167, "band_gap_eV": 4.88, "magnetic_order": "none"}, "notes_on_the_results": {"notes": ["With 2% less and more volume (steps of 0.02 in ln V), and the shape and atoms relaxed, the pressure changes by +0.19 and −0.16 GPa, which is a bulk modulus of 8.7 GPa. Each 1% of volume changes a by 0.29%, b by 0.40% and c by 0.31%.", "The r²SCAN+rVV10 gap changes by −30 meV when squeezed and by +30 meV when stretched, so dE/d ln V is 1.50 eV and dE/dP is −172.2 meV per GPa.", "The gap stays direct, so the least direct gap has nearly the same slope.", "The remaining notes are on the crystal's structure and ground state.", "Its volume ends 9% smaller than in the measured structure from which it began. The calculation leaves out thermal and zero-point expansion.", "Another structure of this formula, a measured one (COD 7103362) in space group P2_1/c, made of separate C₂H₃Cl₃ molecules whose atoms are bonded differently, lies 22 meV per atom below the crystal."]}, "run_times": {"this_property": ["r²SCAN+rVV10 relaxation in a fixed cell, 6 runs (32 atoms, 80 k-points): from 6 s (1 step) to 28 s (5 steps) on 16 vCPUs, summing to 1.9 min.", "r²SCAN+rVV10 single point with band energies, 3 runs (32 atoms, 16 k-points, bands at 36 k-points): 5 to 9 s each on 16 vCPUs, summing to 22 s.", "Together these used 37 vCPU-minutes."]}}